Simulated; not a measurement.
{"formula": "K2ErBiSe4", "space_group": "P2/m", "property": "refractive index and optical absorption", "method": {"name": "r²SCAN+rVV10 by independent particles, moved to HSE06's gap, without excitons, local fields, phonons or spin–orbit coupling", "program": "Our DFT code (and our DFT code for the ground state's spin–orbit coupling)", "known_error": "We have no test with 4f electrons held in the core, and in our tests on 54 other crystals with direct gaps over 1.2 eV, it missed the refractive index measured below the gap by 3% on average."}, "notes": ["If p, d or f levels of Bi form a band edge, spin–orbit coupling mixes them, which can shrink the spread between polarisations. The 4f electrons of Er are held in the core, so every transition from or to them is missing, and the real crystal can absorb light below these onsets.", "The onsets share the error of HSE06's gap. In our tests on 56 compounds of Tl, Pb or Bi, HSE06 without spin–orbit coupling missed the measured gap by 0.5 eV on average, and was usually too wide.", "Coordinates of k are in the reciprocal axes of the conventional cell.", "The remaining notes are on the crystal's structure and ground state.", "Er is calculated as trivalent, with its 4f electrons held in the core, so their moment and levels are left out. Its PAW file is pslibrary's, regenerated with an added f projector that was set by agreement with VASP.", "Without spin–orbit coupling, the gap in r²SCAN+rVV10 of a compound of Pb, Bi or Po can be far wider than the real one, as it is in PbTe and Bi₂Te₃.", "With spin–orbit coupling a gap in r²SCAN+rVV10 is usually too narrow, so it needn't be nearer the real one than the gap without."], "structure": {"cell": {"a": 7.31, "b": 4.189, "c": 7.933, "beta": 107.6}, "sites": [["K", "1a", 0, 0, 0], ["K", "1e", 0.5, 0.5, 0], ["Er", "1f", 0, 0.5, 0.5], ["Bi", "1g", 0.5, 0, 0.5], ["Se", "2m", 0.2275, 0, 0.7074], ["Se", "2n", 0.2534, 0.5, 0.2876]], "relaxed_in": "r²SCAN+rVV10", "starting_structure": "a calculated one from the Alexandria database"}, "values": {"refractive_index_at_long_wavelengths": 2.6, "electronic_permittivity": 6.77, "refractive_index_at_589_nm": 2.87, "refractive_index_at_589_nm_by_polarisation": {"nearly perpendicular to the ab plane": 2.63, "at 5° from a": 2.98, "along b": 2.98}, "birefringence_at_long_wavelengths": 0.233, "birefringence_at_589_nm": 0.352, "abbe_number": null, "onset_of_direct_absorption_at_1_per_μm_eV": 2.77, "onset_above_band_gap_eV": 0.28, "onset_of_direct_absorption_at_10_per_μm_eV": 3.23, "direct_absorption_at_589_nm_per_μm": 0, "efficiency_of_an_ideal_solar_cell_0.5_μm_thick_by_direct_absorption_percent": 7.7}, "ground_state": {"method": "r²SCAN+rVV10", "program": "Our DFT code, and our DFT code for spin–orbit coupling", "energy_above_hull_meV_per_atom": 2, "magnetic_order_without_4f_moments": "none"}, "notes_on_the_results": {"notes": ["Every transition is moved up by 0.30 eV, which makes the least direct gap 2.58 eV, as in HSE06. The band gap in HSE06 is 2.48 eV, and without phonons nothing is absorbed between the two.", "The transition across r²SCAN+rVV10's least direct gap, at the zone-boundary point k = (0.5, 0, 0), is allowed: its Kane energy 2|p|²/m is 1.65 eV, as a mean over polarisations.", "Some polarisation reaches 1 per μm at 2.61 eV, and at 3.07 eV all of them do, a spread of 0.46 eV. The first polarisation lies nearly perpendicular to the bc plane and the last at 16° from c, 71° apart.", "Up to 10 eV, the mean ε₂, smoothed by 0.1 eV, has peaks of 13 at 4.1 eV and 5.2 at 6.8 eV.", "The mean index rises by 0.2753 from 656 to 486 nm, for an Abbe number of 6.8, which doesn't count, since the crystal absorbs at or near those wavelengths.", "The mean indices, the absorption, its onsets and the efficiency are from n and k averaged over the three principal polarisations, whose permittivities are the eigenvalues of the complex tensor. The electronic permittivity is the mean of those eigenvalues in the static limit, and so needn't be the mean index squared.", "Sunlight (AM1.5G) offers 6.4 mA/cm² above the band gap of 2.48 eV, of which a film 500 nm thick on a mirror, with no reflection at its front, absorbs 3.8 by direct transitions. With only the radiative loss of a perfect absorber with that gap, a film's efficiency would be 7.7%.", "Spin–orbit coupling, which is left out, narrows the least direct gap by an estimated 0.56 eV, and may move the onsets by as much. The absorption at 589 nm could then be much stronger. A solar cell's efficiency could be far from this one. That estimate is from r²SCAN's gaps with and without the coupling, in our DFT code.", "The remaining notes are on the crystal's structure and ground state.", "The earlier builds can't add it with PAW files that hold 4f electrons in the core. The two runs' gaps are 1.67 eV with the coupling and 2.19 eV without it, and the gap that is given adds that change to the ground state's own."]}, "run_times": {"this_property": ["Our DFT code, HSE06 single point with band energies (8 atoms, 48 k-points, bands at 5 k-points): 1.9 min on 16 vCPUs (Intel Xeon).", "Our DFT code, r²SCAN+rVV10 single point with independent-particle optics (8 atoms, 72 k-points, 36-point k-mesh for the optics, 101 bands, k·p interpolation between the k-points): 69 s on 4 vCPUs (Intel Xeon).", "Our DFT code, r²SCAN+rVV10 single point with independent-particle optics (8 atoms, 72 k-points, 1 k-point for the optics, 21 empty bands): 44 s on 4 vCPUs (Intel Xeon).", "Together these used 39 vCPU-minutes."]}}